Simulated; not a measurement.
{"formula": "BaW2TeO9", "space_group": "P2_1", "property": "point defect", "of": {"defect": "W on Te's site"}, "method": {"name": "r²SCAN supercell at one k-point, searched from several starting structures in PBEsol, relaxed in VASP, given its energies by single points in our DFT code, corrected for its size, and set against HSE06's band edges", "program": "VASP 6.6.1 for the supercells' structures, with our DFT code for their energies, our DFT code for the band edges and the permittivity, our DFT code for the search for higher spins, and pydefect 0.10.1 for the correction", "known_error": "This sort of defect wasn't checked systematically, but donors' levels deeper than 0.1 eV were 0.4 eV from measured ones on average, and anion vacancies' 0.6 eV; formation energies were 0.5 eV off for Schottky and Frenkel pairs, nearly all in halides, and a like calculation of neutral oxygen vacancies was 0.8 eV off. All those tests but the oxygen vacancies' had VASP's energies for the supercells, and not our DFT code's. For those energies the cells weren't relaxed again in our DFT code, which would usually change the energies only slightly. A capture's relaxation and emission peak are more sensitive to that."}, "notes": ["Charges from +2 to −2 were calculated, in a supercell of 104 atoms whose images lie 11.6 Å apart. There, at one mean-value k-point, away from Γ, VASP relaxed 17 defect structures with PBEsol, and then, with r²SCAN, the best at each charge that the defect held. A relaxation stops, often at its first step in the second functional, once it is predicted to gain under 4 meV more in the first or 8 meV in the second, and that gain is counted. One that runs out of steps may have up to 50 meV left. The size correction (after Kumagai and Oba) uses a static permittivity of 13 to 23 by axis.", "Where W has a partly filled d or f shell, its levels are less sure, since r²SCAN misplaces such a shell.", "The remaining notes are on the crystal's structure and ground state.", "A real form can lie above another if it is made at high pressure or temperature. DFT can also misrank two forms, as r²SCAN puts rutile above anatase, and hcp Co above bcc.", "In a wide-gap oxide of Ti, V, Nb, Ta, Mo or W, the gap in r²SCAN is typically 0 to 15% below the measured edge of absorption, by our tests."], "caution": "Some of these results are doubtful; see the notes after them.", "values": {"host_band_gap_eV": 4.61, "stable_charges": [2, 1, 0, -1, -2], "transition_levels": [{"charges": "+2/+1", "above_valence_band_eV": 3.41, "below_conduction_band_eV": 1.2}, {"charges": "+1/0", "above_valence_band_eV": 3.7, "below_conduction_band_eV": 0.91}, {"charges": "0/-1", "above_valence_band_eV": 3.95, "below_conduction_band_eV": 0.66}, {"charges": "-1/-2", "above_valence_band_eV": 4.06, "below_conduction_band_eV": 0.55}], "formation_energy_with_fermi_level_at_valence_band_top_eV": {"+2": -2.95, "+1": 0.46, "0": 4.15, "-1": 8.11, "-2": 12.17}, "formation_energy_with_fermi_level_in_mid_gap_eV": 1.66, "growth_for_these_energies": {"favours_the_defect": "most", "chemical_potentials_from_elements_at_0_K_eV": {"W": -4.49, "Te": 0.0}, "in_equilibrium_with": ["elemental Te", "solid TeO₂ from the Materials Project", "solid WO₃ from the Materials Project"]}, "opposite_growth": {"chemical_potentials_from_elements_at_0_K_eV": {"W": -5.95, "Te": -0.97}, "in_equilibrium_with": ["O₂ gas at 1000 K and 1 bar", "solid TeO₂ from the Materials Project", "solid WO₃ from the Materials Project"], "adds_to_formation_energy_eV": 0.49}, "unpaired_electrons": {"+2": 0, "+1": 1, "0": 2, "-1": 1, "-2": null}, "capture_of_a_carrier": {"charge_before": 1, "captures": "hole", "zero_phonon_line_eV": 3.41, "relaxation_energy_eV": 0.94, "mean_phonon_energy_meV": 72, "huang_rhys_factor": null, "classical_barrier_to_nonradiative_capture_eV": 1.61, "emission_peak_if_radiative_eV": 2.46, "emission_width_at_300_K_eV": 0.65}}, "structure": {"cell": {"a": 5.518, "b": 7.471, "c": 8.914, "beta": 90.38}, "sites": [["Ba", "2a", 0.2339, 0, 0.4372], ["W", "2a", 0.2797, 0.5201, 0.2638], ["W", "2a", 0.2777, 0.6985, 0.8243], ["Te", "2a", 0.1231, 0.2588, 0.9134], ["O", "2a", 0.0117, 0.144, 0.7037], ["O", "2a", 0.0399, 0.4813, 0.8289], ["O", "2a", 0.0494, 0.3413, 0.1254], ["O", "2a", 0.2074, 0.6779, 0.0564], ["O", "2a", 0.2123, 0.7195, 0.6314], ["O", "2a", 0.2692, 0.3719, 0.416], ["O", "2a", 0.4668, 0.9047, 0.8562], ["O", "2a", 0.4826, 0.0463, 0.1712], ["O", "2a", 0.478, 0.6844, 0.3334]], "relaxed_in": "r²SCAN", "starting_structure": "a measured one from the Crystallography Open Database"}, "ground_state": {"method": "r²SCAN", "program": "our DFT code", "energy_above_hull_meV_per_atom": 8, "magnetic_order": "none"}, "notes_on_the_results": {"notes": ["Aligned by the mean electrostatic potential, HSE06's valence-band top lies 0.60 eV below r²SCAN's, and its conduction-band bottom 0.42 eV above r²SCAN's, whose gap is 3.59 eV with the supercell's settings. These values leave out spin–orbit coupling, which narrows the ground state's gap by 0.08 eV. Unless it is said below, a deep level stays put while those edges move, so its depth changes by that edge's shift.", "The formation energies and levels are from single points in our DFT code with r²SCAN, at the same k-point, on the structures that VASP relaxed: the perfect cell's and the defect's at charges of +2, +1, 0, −1 and −2. The elements' energies are our DFT code's too, as the chemical potentials are. The structures, the spins, the orbitals that decide which states count and the relaxation that follows a capture are VASP's. So are r²SCAN's own gap and band edges above, and the energy by which the perfect crystal traps a carrier, which therefore compares only roughly with the energies here.", "At a charge of +2, it has 5 O at 1.76 to 2.00 Å, where Te had 4 O at 1.88 to 2.14 Å, and lies 0.3 Å off the site, and one O atom has moved 1.4 Å towards the defect's site. At a charge of +1, with one unpaired electron and 66% of the atoms' spin on one W, it has 5 O at 1.77 to 2.01 Å, where Te had 4 O at 1.88 to 2.14 Å, and one O atom has moved 1.5 Å towards the defect's site. At a charge of 0, with two unpaired electrons and 80% of the atoms' spin on two W, it has 5 O at 1.81 to 2.03 Å, where Te had 4 O at 1.88 to 2.14 Å, and lies 0.3 Å off the site, and one O atom has moved 1.2 Å towards the defect's site. At a charge of −1, with one unpaired electron and 80% of the atoms' spin on one W, it has 4 O at 1.84 to 2.04 Å, where Te had 4 O at 1.88 to 2.14 Å, and lies 0.9 Å off the site, and one Te atom has moved 1.1 Å off its site. At a charge of −2, with two unpaired electrons and 77% of the atoms' spin on one W, it has 4 O at 1.89 to 2.07 Å, where Te had 4 O at 1.88 to 2.14 Å, and lies 0.9 Å off the site, and one Te atom has moved 0.8 Å towards the defect's site.", "Where a closed shell's last filled and first empty orbitals lay close in energy and were at least partly localised, our DFT code relaxed it in r²SCAN both without spin and as a triplet. For the charge of −2, where they lay 0.50 eV apart, the triplet was then relaxed in VASP too, and there it lies 0.07 eV lower than the closed shell, and so takes its place. So the spin at −2 is unsure in r²SCAN. No state with opposed spins and no net moment was sought.", "At a charge of +1 the defect can capture a hole from the valence-band top, which frees 3.41 eV. The atoms then move, by 4.0 amu^½ Å in mass-weighted distance, and give 0.94 eV to phonons, so the emission peaks at 2.46 eV. Of that relaxation, 0.33 eV is the correction for the cell's size, mostly for the ions' polarisation beyond it. The motion and its forces are only those within the cell. By the forces that set off that motion, the phonons' mean energy is 72 meV, and so the Huang–Rhys factor is 13. That makes the band 0.61 eV wide at half its height in the cold, and 0.65 eV at 300 K. The two states' parabolas cross 1.6 eV up, which is the classical barrier to capture without light. Any error in HSE06's gap passes into these energies. Stiff modes rule the phonons' mean energy, and far softer ones the atoms' motion, so that Huang–Rhys factor can't be trusted. This isn't the light of a transition within W's own d or f shells, which wasn't calculated. The hole is taken from its band's edge, though by this method it first traps itself in this crystal, by 0.71 eV, which would lower the zero-phonon line by as much. In our tests in GaN, this method's emission peaks were 0.15 to 0.9 eV too low.", "O₂ is taken as no richer than at 1000 K and 1 bar, and all else is at 0 K. With the Fermi level less than 1.48 eV above the valence-band top its energy is below zero, so it would form until it had pushed the Fermi level back.", "By this method, the last electron at a charge of −1 and −2 is bound hardly more deeply, if at all, than one that traps itself in the perfect crystal, which gains 0.67 eV with its self-interaction avoided. So it may belong or pass to the host, and those charges may not be stable. The charge −1 is stable by only 0.06 eV, which is within this method's error, so it may not be stable at all. Each charge's spin was chosen at a k-point that splits degenerate levels, and in PBEsol unless another came close there or a triplet was run as above, so a higher one may be the true one. Only the nearest neighbours are listed, so longer bonds may be left out. In such a compound of W, HSE06's gap may be too wide as well as too narrow, and the levels' depths err with it. The edges' error also passes into the formation energies of charged states, and of those with a shallow or localised carrier.", "The remaining notes are on the crystal's structure and ground state.", "The crystal lies 8 meV per atom above another structure of this formula, in space group Pnma."]}, "run_times": {"this_property": ["Our DFT code, HSE06 single point with band energies (26 atoms, 16 k-points, bands at 5 k-points): 3.2 min on 16 vCPUs (AMD EPYC).", "Our DFT code, r²SCAN single point with band energies (26 atoms, 48 k-points, bands at 4 k-points): 15 s on 16 vCPUs (AMD EPYC).", "Our DFT code, r²SCAN DFPT Γ-point phonons, permittivity and Born charges with their ground state (26 atoms, 24 k-points, further k-points of its own for the field's response): 88 s on 16 vCPUs (AMD EPYC).", "pydefect, finite-size charge corrections, 19 runs: 2 to 3 s each on 4 vCPUs (AMD EPYC), summing to 49 s.", "Our DFT code, r²SCAN relaxation of a supercell's atoms, to compare its spins, 2 runs (104 atoms, 1 k-point): 5.7 min (4 steps) and 21 min (spin-polarised, 7 steps) on 4 vCPUs (Intel Xeon).", "Our DFT code, r²SCAN single point, 6 runs (104 atoms, 1 k-point): from 48 s to 3.3 min (spin-polarised, charged cell) on 4 vCPUs (Intel Xeon), summing to 12 min.", "Its runs, timed or not, include those on the perfect crystal, and any on an element, but not those behind its hull of competing phases."]}}